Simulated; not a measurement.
{"material": "amorphous SiO₂/largely crystalline HfO₂ with an oxide layer of 50% Pr and 50% Ti, at 3.6×10¹⁴ cations/cm²", "family": "thinner and thicker dipole layers between amorphous silica and largely crystalline hafnia", "design": {"dopant": "Pr", "codopant": "Ti", "share": 50, "cations": 4}, "added_cations_1e14_per_cm2": {"Pr": 1.81, "Ti": 1.81}, "method": "Learned potentials made this structure. NEP89 quenched the two films, and PET-MAD relaxed them, and then, with every mass set to 25 u, melted the middle of the stack at 5000 K, held it at 3200 K for 4.5 ps, cooled it to 1400 K in 9 ps and then to 100 K, and relaxed it. r²SCAN in our DFT code at 500 eV (PAW, Γ point, dipole correction) then relaxed it for up to 12 steps, towards 0.12 eV/Å. Atoms tagged 0 stayed where the potentials put them, and those tagged 2 moved as one body. The undoped stacks' and crystalline oxides' values were calculated beforehand in our DFT code, with the same PAW files. A threshold shift is the vacuum step of a blank, which is the same stack with a layer of HfO₂, less this stack's. The learned potential is poor for open 4f shells, so it melted La in place of Pr, and only the DFT relaxation tells the two apart. There Pr is trivalent, with its 4f electrons held in the core, so their levels are left out of the gap. The blank's layer has as many cations as this one. What HSE06 adds to the blank is taken from a blank with eight. No cell was tested for whether bonds still join the silica to the hafnia.", "check_against_measurements": "At this dose the method failed its check. With La, Al and Y, mean shifts from the blank were 0.165 V off, where predicting no shift gives 0.166, though the three came out in the measured order. From the stack with no layer, which wasn't the check's zero, they were 0.05 V off. The measured values were interpolated or scaled from other doses, and the other elements and quantities are unchecked at this one. No measured shift was compared for Pr. Measured with Ti alone, in other stacks: about +0.25 V for 1 nm of its oxide (Maeng et al., Applied Physics Letters 96, 082905, 2010).", "limits": "There is no silicon channel, gate metal or fixed charge, and the layer was put at the interface by hand. The potentials have no explicit long-range electrostatics. PET-MAD's energies favour large dipoles more than r²SCAN's do, so it probably exaggerates differences between layers. The slab's free faces can set its gap. The melt's height is fixed by an assumed volume for each oxide, which the added thickness mostly repeats.", "note": "This is one small glass. Its step scatters from glass to glass by 0.6 to 1.2 V, depending on the layer, so only the mean of many is a prediction. A state's shares are as our DFT code divides it among the atoms, and another division would give other shares.", "caution": "Some of these results are doubtful; see the notes after them.", "zero_of_the_shifts": "The blank only adds HfO₂ to HfO₂, which should shift nothing, yet its vacuum step lies 0.21 ± 0.05 V from that of the stack with no layer, for an unknown cause. So the zero of these shifts is unsure by about that much, and those from the blank were mostly more negative than the measured ones.", "threshold_shift_of_all_cells_V": {"mean": -0.266, "standard_error": 0.067, "cells": 128, "mean_from_the_stack_with_no_layer": -0.053}, "r2SCAN": {"vacuum_step_hafnia_less_silica_eV": -1.616, "slab_gap_eV": 3.708, "highest_filled_state_shares": {"Si": 0.0, "O": 0.96, "Hf": 0.04, "Ti": 0.0, "Pr": 0.0}, "lowest_empty_state_shares": {"Si": 0.0, "O": 0.26, "Hf": 0.13, "Ti": 0.61, "Pr": 0.01}, "threshold_shift_V": 1.014, "largest_force_left_eV_per_angstrom": 0.066, "dopants": {"Pr": {"effective_coordination_number": 4.19, "oxygen_bond_angstrom": 2.356, "share_of_its_oxygens_on_Si": 0.3, "share_of_its_oxygens_on_Hf": 0.7}, "Ti": {"effective_coordination_number": 3.97, "oxygen_bond_angstrom": 1.826, "share_of_its_oxygens_on_Si": 0.14, "share_of_its_oxygens_on_Hf": 0.71}}, "Si_O_Si_bridges": 45, "oxygens_on_one_Si": 6, "O_O_bonds": 0}, "structure_from_the_learned_potentials": {"cell_angstrom": [10.5, 10.5, 28.0], "elements": "Si Si O O O O O Si O O Si O O O Si O O O Si O O Si Si O O O O Si O O O O Si O Si O Si O Si O O O O O Si O Si Si Si O O Si Si O O O O O O Si O O O O O Si O Si Si O Si O O O O Hf O Hf Hf Hf O O O O O O Hf Hf Hf O O O Hf Hf Hf O O O O O Hf O O O O Hf Hf O O Hf O Hf O O O Hf Hf O O O Hf Hf O O Hf O Hf Hf O Hf O Hf O O O O O O O O O O O O O O Ti O O Ti O O Pr O Pr", "tags": "00011101010000001100100100011011000111101101111110000000010110110001011022212212211211211212211211212222111122221212121212111122212211111111222211111111111", "positions_angstrom": [[7.484, 8.54, 6.268], [7.099, 0.85, 6.257], [1.597, 6.34, 5.926], [4.038, 7.539, 12.026], [5.174, 5.104, 12.135], [8.331, 0.255, 11.937], [4.735, 9.194, 8.935], [2.771, 8.582, 11.845], [6.748, 2.186, 5.39], [0.224, 0.537, 11.044], [2.865, 2.581, 6.393], [6.34, 3.605, 7.501], [8.898, 7.745, 6.315], [1.711, 3.65, 5.956], [1.023, 4.974, 6.568], [5.766, 0.5, 7.157], [2.598, 5.424, 12.762], [8.093, 5.123, 11.95], [5.43, 6.338, 6.032], [4.28, 2.982, 5.753], [6.038, 2.671, 11.178], [6.027, 9.98, 8.407], [9.657, 0.68, 8.087], [9.884, 2.993, 11.462], [5.428, 6.012, 7.647], [2.886, 7.628, 7.883], [1.308, 4.886, 8.17], [4.108, 6.109, 12.829], [1.56, 6.205, 10.398], [9.919, 5.189, 6.376], [6.447, 0.363, 9.735], [0.032, 5.467, 12.495], [6.574, 5.019, 8.284], [10.076, 2.051, 8.881], [5.82, 3.424, 5.96], [1.727, 2.614, 10.299], [5.518, 1.164, 10.813], [3.768, 1.611, 14.056], [1.398, 6.214, 11.997], [6.456, 7.503, 5.602], [4.041, 1.326, 10.13], [9.83, 5.022, 9.948], [7.07, 8.876, 7.816], [1.493, 7.761, 12.481], [5.409, 4.134, 10.854], [6.418, 4.895, 9.855], [9.473, 4.564, 11.456], [4.162, 0.202, 13.353], [9.414, 10.014, 10.911], [3.097, 2.569, 7.993], [2.08, 8.963, 5.797], [1.762, 10.338, 6.627], [2.645, 7.499, 6.278], [8.332, 1.097, 7.277], [2.472, 10.2, 8.071], [7.482, 9.965, 5.457], [10.321, 6.966, 8.326], [2.531, 8.804, 10.273], [4.007, 6.961, 5.589], [0.528, 5.811, 9.226], [2.92, 9.995, 12.578], [2.395, 1.121, 5.872], [9.25, 10.099, 9.258], [3.982, 3.92, 10.103], [0.201, 0.15, 6.957], [9.241, 6.435, 7.205], [7.943, 5.784, 7.897], [0.222, 2.039, 10.414], [3.154, 8.936, 8.805], [9.383, 8.488, 11.428], [3.179, 2.598, 9.596], [5.884, 4.93, 5.304], [5.711, 4.197, 20.679], [5.713, 7.697, 20.673], [8.238, 0.704, 20.874], [9.748, 4.914, 19.022], [8.236, 7.702, 20.87], [4.454, 0.697, 22.257], [5.788, 9.715, 16.054], [9.704, 4.199, 22.268], [2.984, 7.694, 20.864], [4.948, 8.698, 17.535], [2.619, 6.882, 16.671], [0.464, 0.71, 20.675], [9.813, 0.373, 17.662], [0.316, 3.131, 15.919], [4.456, 4.195, 22.262], [8.023, 0.68, 18.531], [9.178, 9.256, 16.115], [5.744, 2.449, 22.636], [4.647, 9.665, 14.473], [0.46, 4.197, 20.686], [9.704, 7.7, 22.257], [4.252, 5.814, 16.243], [0.515, 1.977, 17.475], [3.305, 2.443, 22.691], [2.365, 9.544, 18.913], [7.923, 8.05, 17.262], [0.496, 9.452, 22.62], [9.726, 3.057, 18.571], [1.873, 9.448, 21.152], [0.462, 7.696, 20.675], [2.988, 0.7, 20.866], [3.306, 9.445, 22.678], [7.492, 0.178, 16.709], [3.362, 0.856, 18.483], [5.895, 3.988, 18.514], [5.289, 3.836, 15.464], [8.555, 5.955, 22.69], [9.708, 0.701, 22.26], [5.715, 0.707, 20.677], [1.869, 2.447, 21.165], [0.259, 8.429, 17.03], [5.744, 9.448, 22.624], [7.465, 2.019, 14.393], [7.12, 5.95, 21.162], [3.817, 2.418, 15.866], [8.236, 4.2, 20.882], [2.888, 4.245, 15.992], [3.306, 5.95, 22.688], [6.26, 7.564, 18.41], [7.123, 9.452, 21.16], [1.917, 2.156, 19.035], [6.151, 6.652, 16.377], [8.111, 6.178, 16.345], [7.084, 2.375, 19.083], [4.453, 7.694, 22.252], [1.868, 5.944, 21.164], [8.557, 9.451, 22.688], [1.628, 7.75, 18.141], [0.495, 5.952, 22.636], [7.12, 2.451, 21.167], [4.918, 5.76, 18.288], [2.336, 1.238, 16.785], [7.121, 9.497, 19.12], [4.804, 0.785, 16.781], [7.602, 5.806, 18.998], [9.85, 5.531, 17.144], [9.681, 0.073, 14.646], [7.349, 4.081, 16.972], [8.557, 2.45, 22.696], [5.744, 5.949, 22.629], [0.496, 2.447, 22.639], [2.985, 4.196, 20.879], [4.402, 2.808, 18.081], [1.128, 5.967, 19.035], [7.08, 3.606, 15.206], [7.372, 9.395, 14.502], [7.904, 5.106, 14.614], [8.174, 0.423, 13.766], [4.465, 6.372, 14.345], [5.353, 0.392, 12.232], [0.864, 5.13, 15.384], [9.18, 7.387, 15.031], [8.218, 7.2, 12.912]]}, "structure_after_r2SCAN": {"cell_angstrom": [10.5, 10.5, 28.0], "elements": "Si Si O O O O O Si O O Si O O O Si O O O Si O O Si Si O O O O Si O O O O Si O Si O Si O Si O O O O O Si O Si Si Si O O Si Si O O O O O O Si O O O O O Si O Si Si O Si O O O O Hf O Hf Hf Hf O O O O O O Hf Hf Hf O O O Hf Hf Hf O O O O O Hf O O O O Hf Hf O O Hf O Hf O O O Hf Hf O O O Hf Hf O O Hf O Hf Hf O Hf O Hf O O O O O O O O O O O O O O Ti O O Ti O O Pr O Pr", "tags": "00011101010000001100100100011011000111101101111110000000010110110001011022212212211211211212211211212222111122221212121212111122212211111111222211111111111", "positions_angstrom": [[7.484, 8.54, 6.268], [7.099, 0.85, 6.257], [1.597, 6.34, 5.926], [4.097, 7.456, 11.954], [5.216, 5.001, 12.128], [8.514, 0.106, 11.887], [4.735, 9.194, 8.935], [2.852, 8.536, 11.847], [6.748, 2.186, 5.39], [0.349, 0.49, 10.953], [2.865, 2.581, 6.393], [6.34, 3.605, 7.501], [8.898, 7.745, 6.315], [1.711, 3.65, 5.956], [1.023, 4.974, 6.568], [5.766, 0.5, 7.157], [2.68, 5.404, 12.814], [8.157, 5.086, 11.933], [5.43, 6.338, 6.032], [4.28, 2.982, 5.753], [6.091, 2.62, 11.149], [6.027, 9.98, 8.407], [9.657, 0.68, 8.087], [9.935, 2.939, 11.465], [5.428, 6.012, 7.647], [2.886, 7.628, 7.883], [1.308, 4.886, 8.17], [4.225, 6.068, 12.804], [1.624, 6.184, 10.381], [9.919, 5.189, 6.376], [6.515, 0.363, 9.687], [0.131, 5.412, 12.449], [6.574, 5.019, 8.284], [10.076, 2.051, 8.881], [5.82, 3.424, 5.96], [1.767, 2.616, 10.296], [5.568, 1.124, 10.766], [4.14, 1.496, 14.001], [1.49, 6.178, 11.979], [6.456, 7.503, 5.602], [4.079, 1.303, 10.113], [9.882, 4.986, 9.944], [7.07, 8.876, 7.816], [1.589, 7.709, 12.501], [5.457, 4.079, 10.83], [6.449, 4.88, 9.851], [9.53, 4.512, 11.444], [4.412, 0.056, 13.32], [9.585, 9.916, 10.828], [3.097, 2.569, 7.993], [2.08, 8.963, 5.797], [1.762, 10.338, 6.627], [2.645, 7.499, 6.278], [8.332, 1.097, 7.277], [2.472, 10.2, 8.071], [7.482, 9.965, 5.457], [10.321, 6.966, 8.326], [2.56, 8.811, 10.291], [4.007, 6.961, 5.589], [0.549, 5.817, 9.226], [3.081, 9.888, 12.665], [2.395, 1.121, 5.872], [9.3, 10.051, 9.211], [4.027, 3.895, 10.083], [0.201, 0.15, 6.957], [9.241, 6.435, 7.205], [7.943, 5.784, 7.897], [0.273, 2.014, 10.389], [3.154, 8.936, 8.805], [9.652, 8.388, 11.304], [3.214, 2.58, 9.588], [5.884, 4.93, 5.304], [6.438, 4.008, 20.537], [6.44, 7.509, 20.53], [8.965, 0.515, 20.731], [10.436, 4.732, 18.915], [8.962, 7.513, 20.728], [5.181, 0.508, 22.114], [6.267, 9.484, 15.891], [10.431, 4.011, 22.126], [3.711, 7.505, 20.721], [5.515, 8.475, 17.427], [3.128, 6.674, 16.584], [1.191, 0.521, 20.533], [10.359, 0.206, 17.507], [0.894, 2.883, 15.811], [5.183, 4.006, 22.12], [8.566, 0.481, 18.335], [9.762, 9.019, 16.025], [6.471, 2.26, 22.494], [5.0, 9.528, 14.398], [1.187, 4.009, 20.543], [10.431, 7.512, 22.115], [4.793, 5.646, 16.152], [1.132, 1.769, 17.362], [4.032, 2.254, 22.549], [3.012, 9.357, 18.802], [8.506, 7.821, 17.144], [1.223, 9.263, 22.477], [10.405, 2.896, 18.465], [2.6, 9.259, 21.01], [1.189, 7.507, 20.532], [3.715, 0.512, 20.724], [4.032, 9.256, 22.535], [8.032, -0.103, 16.536], [3.99, 0.653, 18.343], [6.533, 3.814, 18.397], [5.814, 3.742, 15.286], [9.282, 5.767, 22.548], [10.435, 0.512, 22.118], [6.442, 0.519, 20.535], [2.595, 2.259, 21.023], [0.818, 8.267, 17.003], [6.471, 9.26, 22.482], [7.873, 1.793, 14.363], [7.847, 5.761, 21.02], [4.396, 2.284, 15.787], [8.963, 4.012, 20.74], [3.438, 4.071, 15.933], [4.033, 5.761, 22.546], [6.86, 7.377, 18.298], [7.85, 9.263, 21.018], [2.596, 1.986, 18.907], [6.721, 6.461, 16.176], [8.69, 5.95, 16.26], [7.749, 2.214, 18.938], [5.18, 7.506, 22.11], [2.595, 5.756, 21.022], [9.284, 9.262, 22.546], [2.216, 7.575, 18.063], [1.222, 5.763, 22.494], [7.847, 2.262, 21.025], [5.542, 5.588, 18.17], [2.944, 1.041, 16.671], [7.766, 9.287, 18.986], [5.398, 0.592, 16.68], [8.222, 5.61, 18.841], [10.46, 5.35, 17.036], [10.108, -0.228, 14.456], [7.905, 3.885, 16.814], [9.283, 2.261, 22.554], [6.471, 5.76, 22.486], [1.223, 2.258, 22.497], [3.712, 4.008, 20.737], [5.047, 2.65, 17.929], [1.795, 5.759, 18.914], [7.598, 3.456, 15.045], [7.731, 9.119, 14.319], [8.564, 4.886, 14.52], [8.551, 0.196, 13.707], [4.696, 6.334, 14.288], [5.487, 0.237, 12.106], [1.429, 4.944, 15.261], [9.757, 7.2, 14.955], [8.603, 7.142, 12.916]]}, "notes_on_the_results": {"known_limit": "Where our DFT code holds a lanthanide's 4f shell in the core, it uses pslibrary's PAW files with an added f projector. That projector was set by agreement with VASP, so a repeat in VASP isn't wholly independent. "}, "run_times": ["melt and quench of 2 cells with the learned potential PET-MAD, 64 runs (155 atoms): 2,982 to 7,378 s each on 4 vCPUs (AMD EPYC, Intel Xeon).", "r²SCAN relaxation in our DFT code, 128 runs (155 atoms): 131 to 1,157 s each on 16 vCPUs (AMD EPYC, Intel Xeon).", "HSE06 single point in our DFT code, 4 runs (155 atoms): 582 to 663 s each on 16 vCPUs (AMD EPYC)."]}